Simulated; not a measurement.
{"property": "capture of carriers at a defect's level", "host": "SiGe, ordered as zinc blende (the real alloy is random)", "formula": "SiGe", "space_group": "F-43m", "defect": "an interstitial H", "symbol": "H_i", "level": "(0/-1)", "series": ["Capture at the levels of H_i in SiGe, ordered as zinc blende (the real alloy is random)", "Capture at the (0/-1) level of H_i in SiGe, ordered as zinc blende (the real alloy is random), alone and with a neighbouring defect", "Capture at the (0/-1) level of interstitials in SiGe, ordered as zinc blende (the real alloy is random)", "Capture at the (0/-1) level of interstitial H, in several hosts"], "method": "Every value is calculated by DFT, and not measured, in our plane-wave PAW DFT code. Each is under its method's name: the screened hybrid HSE06; DD-r²SCAN, which is r²SCAN with a share of 1/ε∞ = 0.081 of unscreened exact exchange; the middle-range hybrid HISS; or plain r²SCAN, whose gap is too narrow. The cell has 216 sites, on r²SCAN's lattice, with a shifted 2×2×2 k-mesh and smooth cutoffs centred on 480 eV (HSE06 and HISS) and 510 eV (DD-r²SCAN and r²SCAN). The defect's runs and the band edges take large frozen cores for Ge. Each charge's start came from a search of many sites, shapes and spins in r²SCAN and HSE06, on an earlier build. HSE06 relaxed those starts. To find two states that a downhill path joins, one charge's structure is then given the other charge and relaxed. Each method relaxed both states at those spins, and followed each along the line through the minima, with closed shells kept unpolarised. Lower electronic states were searched for at both minima's structures, and not at the other points. The points take a looser SCF tolerance than the default, which moved a test's energy by under 0.2 meV. Where the carrier leaves its orbital on the defect, the difference of the two curves is extended as a straight line. Levels have Kumagai and Oba's correction (Phys. Rev. B 89, 195205), and count from that method's own band edges. Cross-sections follow Alkauskas, Yan and Van de Walle (Phys. Rev. B 90, 075202), on each method's anharmonic curves. All take HSE06's electron–phonon coupling with the bands within 26 meV of the edge, uncorrected for the cell's charge, and a point charge's Sommerfeld factor at HSE06's harmonic mean mass. That analysis is by our own code. There is no spin–orbit coupling, dispersion term, vibrational entropy or narrowing of the gap by vibrations.", "lab_check": {"result": "This kind missed most of the marks that were set before it was compared with measurements. Only its levels passed. The figures are HSE06's, mostly for Si, Ge and GaN, and no gate oxide or silicon nitride was checked.", "levels": "Passed in HSE06 and DD-r²SCAN, and missed in the other two. 55 of 57 were found, and missed by 0.13 eV on average (10% of the gap), and by up to 0.67. DD-r²SCAN's missed by 0.13, HISS's by 0.18 and r²SCAN's by 0.28. Differences within a host missed by 0.14 eV, which is 90% of their mean size, though those over 0.2 eV had the right sign in 93% of pairs. The only three in oxides (Ga₂O₃ and ZnO) were all about 0.4 eV too shallow (34 to 71% of their depth). HSE06's gaps of GaN and AlN are 8% too narrow, and the other hybrids' 5 to 16% too wide. Oxides' gaps may be further off.", "relaxation_energies": "Missed. 20 were too large by 0.17 eV on average (53% of the measured mean), as an offset and not a factor, and the other hybrids' were larger still. In GaN about 0.07 eV of that comes from how the measured ones are defined. Changes within a host were good to 28%, and those over 0.1 eV had the right sign in 96% of pairs. Ten phonon energies were 37% too low, largely as they leave out the ions beyond the cell.", "light": "Missed. All 16 energies were too low, by 0.45 eV on average (17%; DD-r²SCAN's missed by 12% and HISS's by 11%) and by up to 1.3 in ZnO, though changes over 0.2 eV within a host all had the right sign. Ten widths in GaN were within 11% on average, but their order was unreliable.", "cross_sections": "Missed badly. 30 of 44 got a value. The 16 that release under three times their relaxation energy were off by a median factor of 10, and by up to 10⁵. The other 14 were off by a median factor of about 6,000, and by up to 10¹⁰ or more, nearly all too low, as were all 7 at attractive centres.", "barriers": "Missed. The cross-sections' own had a value for only 11, which missed by 0.02 eV on average, or as much as their size. Of the 16 classical barriers on the curves, 8 were under 0.1 eV, and the rest were 0.12 to 2.3 eV. So a high barrier or a small cross-section here doesn't show that the real capture is slow."}, "known_error": "A random sample, of 69 levels of 25 defects, was repeated in HSE06 in a cell about twice as large, at one k-point. In gaps over 2 eV the levels moved by 0.3% of the gap on average, the relaxation energies by 1.5% of their mean and the barriers by 5% of theirs. In narrower gaps those were 1.3%, 7% and 27%, the last mostly in a few cases. Cross-sections typically moved under twofold, but at worst by over 10⁵ (in Ge). By the later, fuller set of those repeats, about one in nine distances between the minima, and one in seven Huang–Rhys factors, moved by 10% or more. Searching 26 crossings in all coordinates changed their barriers by about 20% of their mean, and lowered 5 by over 0.1 eV. In a small cell, VASP's HSE06 repeated 172 sums of the two relaxation energies to 0.3% of their mean in the wider gaps, and to 0.5% in the narrower. In one more it ended in another electronic state, and was 55% higher. A barrier that rests on an extended curve is rough. Searching 61 defects again, with three times the random moves, found a lower state at 7 of their 183 stable charges (4%).", "definitions": "Q is the mass-weighted distance along the straight line from the higher charge's minimum (x = 0) to the lower's (x = 1). A charge's relaxation energy is its energy at the other's structure above its own minimum. Its phonon energy is from the cell's curvature along Q about that minimum, and its Huang–Rhys factor counts the phonons in its relaxation. A barrier on the curves is the least classical energy at which the two states meet, with the carrier at its band's edge. Tunnelling or a crossing off the line can make a real activation energy far lower, and a repulsive centre's field adds to it. Marcus's is (released − λ)²/4λ, for the mean relaxation energy λ, where the two are within twofold. A capture is inverted if it releases more than the final charge's relaxation energy. Light's energies are vertical ones, between the level and that band's edge. They're given where they lie in the gap and both charges keep the carrier on the defect, and don't show that it glows. A width is at half height, for a Gaussian. It takes one vibration along the line for all those in the cell, and so is narrower than they would give wherever soft and stiff ones both take part. A cross-section is for direct capture by many phonons alone, into one final structure, and is the coefficient over √(3kT/m), with the density-of-states mass. It leaves out capture through excited or hydrogen-like states, other vibrations, Auger capture and light, so a real one can be far larger. The carrier is taken to be in its band, though many oxides trap holes by themselves. A host's atom between the sites, with an empty site beside it, has sometimes just swung aside by about 1 Å, with its bonds whole. A small v is a vacancy.", "notes_with_values_in_HSE06_unless_they_name_another_method": ["Some of these results are doubtful; see the notes after them."], "band_gap_eV": {"HSE06": 1.09, "DD-r²SCAN": 1.1, "HISS": 1.35, "r²SCAN": 0.77}, "level_above_valence_band_eV": {"HSE06": 0.18, "DD-r²SCAN": 0.19, "HISS": 0.36, "r²SCAN": 0.04}, "distance_between_the_minima_u½Å": {"HSE06": 1.75, "DD-r²SCAN": 1.7, "HISS": 2.42, "r²SCAN": 1.39}, "longest_move_of_an_atom_Å": {"HSE06": 0.16, "DD-r²SCAN": 0.15, "HISS": 0.24, "r²SCAN": 0.12}, "states": [{"charge": 0, "net_spin_μB": 1, "structure_in_HSE06": "One H lies between the sites, with 1 Si at 1.58 Å.", "relaxation_is_a_rough_one_from_an_extended_curve_in": "r²SCAN", "relaxation_energy_eV": {"HSE06": 0.11, "DD-r²SCAN": 0.1, "HISS": 0.15, "r²SCAN": 0.04}, "phonon_energy_meV": {"HSE06": 17, "DD-r²SCAN": 17, "HISS": 15, "r²SCAN": 17}, "Huang_Rhys_factor": {"HSE06": 6.0, "DD-r²SCAN": 5.6, "HISS": 10.0, "r²SCAN": 2.3}}, {"charge": -1, "net_spin_μB": 0, "structure_in_HSE06": "One H lies between the sites, with 1 Si at 1.62 Å.", "relaxation_energy_eV": {"HSE06": 0.13, "DD-r²SCAN": 0.12, "HISS": 0.29, "r²SCAN": 0.08}, "phonon_energy_meV": {"HSE06": 19, "DD-r²SCAN": 19, "HISS": 23, "r²SCAN": 19}, "Huang_Rhys_factor": {"HSE06": 6.8, "DD-r²SCAN": 6.4, "HISS": 13.0, "r²SCAN": 4.4}}], "electron_capture": {"reaction": "H_i(0) + e⁻ → H_i(-1)", "centre": "neutral", "energy_released_eV": {"HSE06": 0.91, "DD-r²SCAN": 0.91, "HISS": 0.99, "r²SCAN": 0.73}, "barrier_rests_on_an_extended_curve_in": "HSE06, DD-r²SCAN, HISS and r²SCAN", "barrier_on_the_curves_eV": {"HSE06": 1.56, "DD-r²SCAN": 1.87, "HISS": 0.33, "r²SCAN": 1.08}, "Marcus's_barrier_eV": {"HSE06": 1.34, "DD-r²SCAN": 1.47, "HISS": 0.66}, "emitted_light_eV": {"HSE06": 0.78, "DD-r²SCAN": 0.79, "HISS": 0.69, "r²SCAN": 0.65}, "its_width_at_0_K_eV": {"HSE06": 0.12, "DD-r²SCAN": 0.11, "HISS": 0.19, "r²SCAN": 0.1}, "absorbed_light_that_frees_the_carrier_eV": {"HSE06": 1.01, "DD-r²SCAN": 1.0, "HISS": 1.14}, "doubts_on_the_cross_section": "In HSE06 the capture releases over three times its relaxation energy, where one vibration gives far too little, and other routes usually take over.", "direct_multiphonon_cross_section_at_300_K_cm²": {"HSE06": "under 1e-24", "DD-r²SCAN": "under 1e-24", "HISS": 2.2e-19, "r²SCAN": "under 1e-24"}, "in_HSE06": {"coupling_eV_per_u½Å": 0.011, "coupling_taken_at": "H_i(-1)", "Sommerfeld_factor_at_300_K": 1.0}}, "hole_capture": {"reaction": "H_i(-1) + h⁺ → H_i(0)", "centre": "attractive", "energy_released_eV": {"HSE06": 0.18, "DD-r²SCAN": 0.19, "HISS": 0.36, "r²SCAN": 0.04}, "barrier_rests_on_an_extended_curve_in": "HSE06, DD-r²SCAN and r²SCAN", "barrier_on_the_curves_eV": {"HSE06": 0.02, "DD-r²SCAN": 0.03, "HISS": "not found, as the level stops moving", "r²SCAN": 0.0}, "Marcus's_barrier_eV": {"HSE06": 0.01, "DD-r²SCAN": 0.02, "HISS": 0.02}, "emitted_light_eV": {"HSE06": 0.08, "DD-r²SCAN": 0.09, "HISS": 0.21}, "its_width_at_0_K_eV": {"HISS": 0.09}, "absorbed_light_that_frees_the_carrier_eV": {"HSE06": 0.31, "DD-r²SCAN": 0.31, "HISS": 0.66, "r²SCAN": 0.13}, "doubts_on_the_cross_section": "With the coupling at H_i(-1) instead, HSE06 gives 2.3e-14 cm². A value over 9.2e-14 cm² passes what s-wave scattering allows at 300 K, so it only shows that the capture is very fast.", "direct_multiphonon_cross_section_at_300_K_cm²": {"HSE06": 3.2e-13, "DD-r²SCAN": 2.4e-13, "r²SCAN": 4.5e-13}, "its_range_among_the_hybrids_in_decades": 0.1, "in_HSE06": {"coupling_eV_per_u½Å": 0.037, "coupling_taken_at": "H_i(0)", "Sommerfeld_factor_at_300_K": 5.4, "coefficient_at_300_K_cm³_per_s": 5.4e-06, "cross_section_cm²": {"150 K": 4.8e-13, "450 K": 2.3e-13}, "its_activation_energy_near_300_K_eV": -0.02}}, "agreement_between_methods": {"the_level_lies": {"in the gap's lower half": "HSE06, DD-r²SCAN, HISS and r²SCAN"}, "the_lower_barrier_on_the_curves_is": {"the hole's": "HSE06, DD-r²SCAN and r²SCAN"}, "the_electron's_capture_is": {"inverted": "HSE06, DD-r²SCAN, HISS and r²SCAN"}, "the_hole's_capture_is": {"inverted": "HSE06, DD-r²SCAN, HISS and r²SCAN"}, "range_of_λ_among_the_hybrids_as_percent_of_its_mean": 77}, "atoms_in_HSE06": {"orbital_that_takes_the_carrier": "By Löwdin's projections at x = 0.5 and one k-point, which can make like atoms differ, it has 26% on Ge7 (mostly p) and 11% on H1 (mostly s), and 17% on the half of the atoms that is furthest from the defect.", "bonds_and_near_distances_that_change_most_Å_from_0_to_-1": ["Ge7–Si1 2.726 → 2.642", "Si1–H1 1.576 → 1.624", "Ge1–Si1 2.405 → 2.378", "Ge3–Si1 2.405 → 2.378", "Si1–Ge2 2.405 → 2.378", "Ge8–Si5 2.417 → 2.405"], "columns": "atom | place at x = 0, in Å from the defect's middle | move to x = 1, in Å | moments at x = 0 and 1, in μB", "nearest_atoms": ["H1 | 0.00 0.00 0.00 | -0.07 0.07 -0.07 | 0.09 0.00", "Si1 | 0.91 -0.91 0.91 | -0.04 0.04 -0.04 | 0.07 0.00", "Si2 | 1.18 1.63 -1.63 | -0.02 -0.01 0.01 | 0.01 0.00", "Si3 | -1.63 1.63 1.18 | 0.01 -0.01 -0.02 | 0.01 0.00", "Si4 | -1.63 -1.18 -1.63 | 0.01 0.02 0.01 | 0.01 0.00", "Ge1 | 2.63 0.28 -0.28 | -0.02 0.00 0.00 | 0.04 0.00", "Ge2 | -0.28 0.28 2.63 | 0.00 0.00 -0.02 | 0.04 0.00", "Ge3 | -0.28 -2.63 -0.28 | 0.00 0.02 0.00 | 0.04 0.00", "Ge4 | -0.23 2.99 -0.23 | -0.01 0.01 -0.01 | 0.01 0.00", "Ge5 | -0.23 0.23 -2.99 | -0.01 0.01 -0.01 | 0.01 0.00", "Ge6 | -2.99 0.23 -0.23 | -0.01 0.01 -0.01 | 0.01 0.00", "Ge7 | 2.48 -2.48 2.48 | -0.09 0.09 -0.09 | 0.24 0.00", "Si5 | 3.89 -1.13 3.89 | -0.02 -0.05 -0.02 | 0.03 0.00", "Ge8 | 5.29 -2.53 5.29 | 0.00 0.01 0.00 | 0.03 0.00"]}, "curves_in_HSE06": {"columns": "x | Q in u½Å | the cell's energy in eV above its own minimum, of H_i(0) | of H_i(-1). Brackets mark a point that the curve leaves out, as one charge's electrons are changing their state there or before it, and a dash one that wasn't obtained.", "points": ["-4.74 | -8.29 | 2.573 | (3.554)", "-3.46 | -6.05 | 1.394 | 2.278", "-2.28 | -3.99 | 0.605 | 1.292", "-1.13 | -1.98 | 0.146 | 0.566", "0.00 | 0.00 | 0.000 | 0.129", "0.25 | 0.44 | 0.007 | 0.073", "0.50 | 0.87 | 0.027 | 0.033", "0.75 | 1.31 | 0.060 | 0.008", "1.00 | 1.75 | 0.105 | 0.000", "2.04 | 3.56 | (0.349) | 0.145", "3.10 | 5.41 | (0.827) | 0.608", "4.16 | 7.26 | – | 1.404", "5.27 | 9.21 | – | 2.596"]}, "host_crystal": {"primitive_cell_Å": ["2.7734 -2.7734 0.0000", "-2.7734 0.0000 -2.7734", "2.7734 2.7734 0.0000"], "supercell_matrix": [[3, 6, 3], [3, 0, 3], [3, 0, -3]], "nearest_image_Å": 16.6, "means_over_directions_in_HSE06": {"optical_permittivity": 12.37, "static_permittivity": 12.4}, "masses_of_one_band_and_valley_in_HSE06": {"electron": {"density_of_states": 0.33, "harmonic_mean": 0.26}, "hole": {"density_of_states": 0.46, "harmonic_mean": 0.16}}}, "notes_on_the_results": {"notes_with_values_in_HSE06_unless_they_name_another_method": ["H_i(0) is never the lowest charge (a negative U), by at least 0.31 eV: +1 and -1 are equal at 0.50 eV from the valence band's edge.", "In HISS the level stops moving along the line before it reaches the valence band. An excited state, which an extended curve may follow, or other motions could still take it there, so this doesn't show that holes are captured slowly.", "In r²SCAN part of the carrier's orbital lies far from the defect's middle, so its values may depend on the cell's size."]}, "run_times": ["HSE06 relaxation and search for lower electronic states in our DFT code, 3 runs (217 atoms): 38 to 72 s each on one H200.", "HSE06 in our DFT code: both charges' relaxations, the points of both curves, and the searches for lower electronic states (217 atoms): 535 s on one H100.", "HSE06 relaxation of the perfect supercell, and band edges in the primitive cell, in our DFT code (216 atoms): 21 s on one H200.", "HSE06 electron–phonon couplings with the band edges in our DFT code (217 atoms): 506 s on one H200.", "DD-r²SCAN in our DFT code: both charges' relaxations, the points of both curves, and the searches for lower electronic states (217 atoms): 666 s on one H200.", "DD-r²SCAN relaxation of the perfect supercell, and band edges in the primitive cell, in our DFT code (216 atoms): 23 s on one H200.", "HISS in our DFT code: both charges' relaxations, the points of both curves, and the searches for lower electronic states (217 atoms): 498 s on one H200.", "HISS relaxation of the perfect supercell, and band edges in the primitive cell, in our DFT code (216 atoms): 36 s on one H200.", "r²SCAN in our DFT code: both charges' relaxations, the points of both curves, and the searches for lower electronic states (217 atoms): 2,124 s on 32 vCPUs (AMD EPYC).", "r²SCAN relaxation of the perfect supercell, and band edges in the primitive cell, in our DFT code (216 atoms): 63 s on 32 vCPUs (AMD EPYC)."]}